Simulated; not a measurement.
{"formula": "Li3Ce2NpSe6", "space_group": "C2/m", "property": "effective masses", "method": {"name": "r²SCAN without spin–orbit coupling or phonons, as the bare bands' conductivity masses, averaged over each edge's carriers at 300 K", "program": "The DFT code and BoltzTraP2 26.3.1"}, "notes": ["A carrier's mass is the harmonic mean over directions.", "The distance to the next band is the least at one k-point, among the states within 0.1 eV of the edge.", "The masses are averaged over magnetic domains.", "The moments are held in their order, which a real crystal may have lost at 300 K. Another order, even of nearly the same energy, can halve or double a heavy mass.", "Values are capped at 50 mₑ. A heavier mass is only rough, and the interpolation's noise can make it far too light.", "In reality an actinide's 5f bands are much changed by spin–orbit coupling and by correlation, which are left out, so the figures for any edge that is made of them are only a rough guide.", "The remaining notes are on the crystal's structure and ground state.", "r²SCAN leaves the 4f electron of trivalent Ce at the Fermi level, which can make an insulator a metal. A partly filled 4f shell has several states in r²SCAN, and a calculation can end in one that is up to 0.1 eV per atom above the lowest.", "A partly filled 5f shell has several states in r²SCAN, and a calculation can end in one that is up to 0.1 eV per atom above the lowest, with another gap and another ranking of the magnetic orders.", "The ground state's moments on neptunium are the spins alone, without the orbital moments that spin–orbit coupling brings. The real moments on neptunium, and their order, may be quite different, or they may vanish.", "r²SCAN puts the filled 5f levels of neptunium too high and the empty ones too low, so the real gap may be much wider than r²SCAN's.", "r²SCAN can choose the wrong magnetic order, or give one to a crystal that really has none."], "caution": "Some of these results are doubtful; see the notes after them.", "values": {"electron_mass_mₑ": 1.2, "electron_masses_by_direction_mₑ": {"at 13° from [101]": 1.0, "along b": 1.3, "at 10° from [10−1]": 1.4}, "electron_density_of_states_mass_mₑ": 1.6, "effective_density_of_conduction_states_at_300_K_per_cm3": 4.9e+19, "distance_to_the_next_conduction_band_of_its_spin_eV": 0.0, "hole_mass_mₑ": "over 50", "hole_masses_by_direction_mₑ": {"along b": "over 50", "at 2° from the normal to the bc plane": "over 50", "at 2° from c": "over 50"}, "hole_density_of_states_mass_mₑ": 25, "effective_density_of_valence_states_at_300_K_per_cm3": 3.2e+21, "distance_to_the_next_valence_band_of_its_spin_eV": 0.02}, "structure": {"cell": {"a": 7.33, "b": 12.7, "c": 6.943, "beta": 110.59}, "sites": [["Li", "2a", 0, 0, 0], ["Li", "4g", 0, 0.3359, 0], ["Ce", "4h", 0, 0.1668, 0.5], ["Np", "2d", 0, 0.5, 0.5], ["Se", "4i", 0.2554, 0, 0.7566], ["Se", "8j", 0.2493, 0.165, 0.2426]], "relaxed_in": "r²SCAN", "starting_structure": "a calculated one from the Alexandria database"}, "ground_state": {"method": "r²SCAN", "program": "dft", "energy_above_hull_meV_per_atom": 1, "magnetic_order": "antiferromagnetic"}, "notes_on_the_results": {"notes": ["Holes: 380 mₑ along b, 640 at 2° from the normal to the bc plane and 2200 at 2° from c, with a harmonic mean of 650. Their density-of-states mass, with all bands and valleys, is 25.1 mₑ. At the edge's own wavevector, the next band of its spin lies 0.05 eV lower. Among the states within 0.1 eV of the edge, that vertical distance falls to about 0.02 eV.", "The gap of these bands, 0.83 eV, is well under HSE06's, 2.04, so their edges may be other states than the real ones, or have other shapes.", "The conduction band may be cerium's 4f, which r²SCAN misplaces.", "The magnetic cell is twice as large as the crystal's primitive cell. That folds the bands, so the next band can be the same one, brought from another wavevector."], "on_the_method": {"known_error": "We have no test on magnets or on bands as narrow as its holes', whose masses depend strongly on the functional, and whose real carriers often hop as small polarons."}}, "run_times": {"this_property": ["r²SCAN single point with band energies, 5 runs (24 atoms, 75 k-points, spin-polarised): from 15 min (bands at 51 k-points) to 24 min (bands at 208 k-points) on 16 vCPUs (Intel Xeon), summing to 99 min.", "BoltzTraP2, band interpolation and Boltzmann transport (24 atoms, 24 bands, 472 irreducible k-points): 11 s on 4 vCPUs (AMD EPYC).", "Together these used 26 vCPU-hours."]}}